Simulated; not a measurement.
{"formula": "C11H21NO4", "space_group": "P2_1", "property": "band gap", "method": {"name": "HSE06, without phonons or spin–orbit coupling, but for the values that name the coupling", "program": "dft", "known_error": "In our tests on crystals of molecules or rare-gas atoms, HSE06's gap was 2 to 4.6 eV narrower than our G₀W₀'s and 3.8 narrower than one measured band gap, though 0.3 above one edge of absorption."}, "notes": ["Coordinates of k are in the reciprocal axes of the conventional cell."], "values": {"band_gap_eV": 6.67, "gap_type": "direct", "valence_top_at": "Γ", "conduction_bottom_at": "Γ", "least_direct_gap_eV": 6.67, "band_gap_with_spin_orbit_eV": 6.67}, "structure": {"cell": {"a": 5.638, "b": 11.832, "c": 8.924, "beta": 106.82}, "sites": [["C", "2a", 0.0144, 0, 0.106], ["C", "2a", 0.0446, 0.6819, 0.0431], ["C", "2a", 0.0519, 0.0618, 0.9656], ["C", "2a", 0.1148, 0.5155, 0.3154], ["C", "2a", 0.3151, 0.3452, 0.672], ["C", "2a", 0.3221, 0.0574, 0.9686], ["C", "2a", 0.3254, 0.4537, 0.5822], ["C", "2a", 0.3626, 0.2335, 0.4445], ["C", "2a", 0.3633, 0.3416, 0.3523], ["C", "2a", 0.3775, 0.873, 0.6563], ["C", "2a", 0.4594, 0.2519, 0.6199], ["H", "2a", 0.0182, 0.7255, 0.1443], ["H", "2a", 0.0581, 0.2269, 0.0624], ["H", "2a", 0.092, 0.915, 0.114], ["H", "2a", 0.0797, 0.1519, 0.4894], ["H", "2a", 0.103, 0.0471, 0.2126], ["H", "2a", 0.1225, 0.3192, 0.653], ["H", "2a", 0.1827, 0.4936, 0.9048], ["H", "2a", 0.1519, 0.7638, 0.7076], ["H", "2a", 0.24, 0.6837, 0.0476], ["H", "2a", 0.2077, 0.519, 0.609], ["H", "2a", 0.2521, 0.3262, 0.2324], ["H", "2a", 0.2406, 0.8698, 0.5404], ["H", "2a", 0.3538, 0.1053, 0.8721], ["H", "2a", 0.3798, 0.9699, 0.9616], ["H", "2a", 0.3929, 0.3614, 0.7972], ["H", "2a", 0.344, 0.7739, 0.3506], ["H", "2a", 0.3843, 0.9604, 0.6979], ["H", "2a", 0.4342, 0.0952, 0.078], ["H", "2a", 0.4493, 0.1724, 0.6802], ["H", "2a", 0.482, 0.1733, 0.407], ["H", "2a", 0.5166, 0.4856, 0.6169], ["O", "2a", 0.0201, 0.5985, 0.359], ["O", "2a", 0.1022, 0.4943, 0.1664], ["O", "2a", 0.1141, 0.1908, 0.4009], ["O", "2a", 0.3102, 0.7993, 0.7618], ["N", "2a", 0.2457, 0.4345, 0.4129]], "relaxed_in": "r²SCAN+rVV10", "starting_structure": "a measured one from the Crystallography Open Database"}, "ground_state": {"method": "r²SCAN+rVV10", "program": "dft", "energy_above_hull_meV_per_atom": 119, "band_gap_eV": 5.53, "magnetic_order": "none"}, "notes_on_the_results": {"notes": ["The valence bands are as high at a point near k = (0.41, 0, −0.59), to within 0.01 eV.", "Spin–orbit coupling doesn't change the gap in r²SCAN on this structure, and so is taken not to change HSE06's.", "The remaining notes are on the crystal's structure and ground state.", "Its volume ends 6% smaller than in the measured structure from which it began. The calculation leaves out thermal and zero-point expansion."]}, "run_times": {"this_property": ["HSE06 single point with band energies (74 atoms, 12 k-points, bands at 9 k-points): 95 s on 16 vCPUs (Intel Xeon).", "r²SCAN single point, 2 runs (74 atoms): 15 s (24 k-points) and 43 s (84 k-points) on 16 vCPUs (Intel Xeon).", "r²SCAN single point with band energies, 2 runs (74 atoms, 24 k-points): 19 s (bands at 25 k-points) and 40 s (bands at 75 k-points) on 16 vCPUs.", "r²SCAN+SOC single point with band energies (74 atoms, 24 k-points, with a search for the band edges over many further k-points): 6.8 min on 16 vCPUs (Intel Xeon).", "Together these used 2.8 vCPU-hours.", "Of these, the runs added for a study of the band edges with spin–orbit coupling (methods run: r²SCAN, r²SCAN+SOC) used 2.3 vCPU-hours.", "A calculation may also rest on runs that weren't added for it."]}}